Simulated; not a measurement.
{"formula": "ScGe3", "space_group": "Cmcm", "property": "electron–phonon coupling and superconductivity", "method": {"name": "Harmonic phonons and their coupling to the electrons by linear response in r²SCAN, without spin–orbit coupling, and then the isotropic Eliashberg equations, with an assumed μ* of 0.13, the conventional value (arXiv:cond-mat/9604124), which we take at the phonons' root mean square energy", "program": "dft", "known_error": "In our tests on 39 superconductors it gave 0.3 to 5.5 times the measured transition temperature, and typically 1.3 times, on 20 its λ was typically 1.5 times the value inferred from experiment, and a few metals that hardly superconduct, or don't, got transitions of up to 12 K."}, "notes": ["The mesh of phonons stands for a supercell 11 Å wide. The electrons' smearing of 0.4 eV, with which the phonons were calculated, can hide a weak charge-density wave. For the sums over the Fermi surface, the phonons and their coupling were interpolated onto a much denser mesh.", "Our own script gets the gap at 0 K, which is Δ and not 2Δ, from the isotropic transition by Mitrović's fit, the coherence length from that gap, and the penetration depth from λ and the plasma energy, as means over directions for a crystal without defects."], "caution": "Some of these results are doubtful; see the notes after them.", "values": {"electron_phonon_coupling_lambda": 0.47, "lambda_by_the_element_that_moves": {"Sc": 0.09, "Ge": 0.38}, "three_lowest_branches_share_of_lambda_percent": 14, "most_strongly_coupled_share_of_the_zone_that_gives_half_of_lambda_percent": 40, "superconducting_temperature_K": 0.96, "superconducting_temperature_at_other_mu_star_K": {"0.10": 1.8, "0.16": 0.45}, "superconducting_temperature_anisotropic_K": 1.1, "superconducting_temperature_by_mcmillans_formula_K": 1.1, "superconducting_temperature_by_allen_and_dynes_formula_K": 1.1, "superconducting_gap_meV": 0.15, "gap_spread_percent": 65, "london_penetration_depth_nm": 45, "coherence_length_nm": 790, "sommerfeld_coefficient_with_phonon_enhancement_mJ_per_K2_per_mol_of_formula_units": 4.3, "states_of_both_spins_at_fermi_level_per_eV_per_atom": 0.31, "plasma_energy_eV": 5.4, "root_mean_square_fermi_speed_1e6_m_per_s": 0.81, "coupling_weighted_logarithmic_mean_phonon_energy_meV": 17, "coupling_weighted_root_mean_square_phonon_energy_meV": 19, "lambda_times_mean_square_phonon_energy_meV2": 180, "phonon_energy_below_which_half_of_lambda_lies_meV": 16, "highest_phonon_energy_meV": 33}, "structure": {"cell": {"a": 3.878, "b": 19.889, "c": 3.831}, "sites": [["Sc", "4c", 0, 0.0812, 0.25], ["Ge", "4c", 0, 0.4585, 0.25], ["Ge", "4c", 0, 0.6865, 0.25], ["Ge", "4c", 0, 0.812, 0.25]], "relaxed_in": "r²SCAN", "starting_structure": "a calculated one from the Alexandria database"}, "ground_state": {"method": "r²SCAN", "program": "dft", "energy_above_hull_meV_per_atom": 63, "magnetic_order": "none"}, "notes_on_the_results": {"notes": ["The anisotropic transition temperature is from equations that let the gap vary over the Fermi surface, and follow the density of states away from the Fermi level. At a quarter of that temperature, the middle 90% of the states at the Fermi level have gaps of 0.11 to 0.22 meV, a spread of 65% of their mean.", "With an eighth of the points on the mesh for the Fermi surface, λ comes out 1% lower, and the transition within 0.1 K. The full mesh's density of states is within 3% of the converged one. The phonons' own mesh wasn't refined. The phonons were calculated directly at none of the wavevectors that would double the primitive cell, so an instability there could be missed."]}, "run_times": {"this_property": ["r²SCAN single point, 2 runs (8 atoms): 5 s (60 k-points) and 15 s (640 k-points) on 4 vCPUs (Intel Xeon).", "r²SCAN relaxation (8 atoms, 240 k-points, 2 steps): 6 s on 16 vCPUs (Intel Xeon).", "r²SCAN DFPT electron–phonon coupling with its ground state, Boltzmann resistivity and Eliashberg equations (8 atoms, 243 k-points, 9-point q-mesh, 4,608-point fine k- and q-mesh): 19 min on 60 vCPUs (Intel Xeon).", "Together these used 20 vCPU-hours."]}}